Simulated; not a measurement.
{"formula": "CaRhTeO6", "space_group": "P312", "property": "orbital make-up of the electronic states", "method": {"name": "r²SCAN, with Löwdin's projections of the states", "program": "our DFT code", "known_error": "In our tests on 61 crystals, our DFT code and VASP agreed within 0.05 eV on a centre and 1 point on a share nine times in ten, but another choice of orbitals often changes a share by 10 to 60% of itself, and typically moves a centre by 0.1 eV, or by 0.3 for an early metal's d and 0.7 for a metal's p."}, "notes": ["Our DFT code projects the states on free atoms' orbitals, made orthogonal by Löwdin's method, and our own script averages over energy, so counts and shares are approximate.", "A shell's centre is the mean energy of the middle 80% of its filled states, over all its element's atoms, and its marks are the means around their 10% and 90% points. Its count includes its share of the bonds, so a formally empty shell has one too.", "What a shell has below the lowest energy that is counted, as in the 2s bands of N, O and F, is left out, so its count can be short.", "Energies are from the valence-band top, and states are counted down to −12 eV, or −17 for Te 5s. A shell may have gaps between its marks, so its centre is a mean and needn't be a level. Weight in a distant band can pull a mark far out, and the centre too.", "The shares of the highest filled and the lowest empty state are means over any states that are degenerate with them. Those within 0.3 eV can differ, since a flatter band nearby can outweigh that state.", "The rest of the states lies in shells that aren't named, such as most elements' outer s, or in no orbital, as between the atoms. Most metals' empty p shells aren't projected on, so their neighbours' counts and shares take in part of that weight.", "The empty d shell of Ca is projected on for the shares, and not for the counts.", "The d shell of Ca is wide enough to take in part of the neighbours' states, so its weight in the filled states can be too high.", "These states are calculated without spin–orbit coupling, which would split Te 5p.", "The remaining notes are on the crystal's structure and ground state.", "The magnetic orders were compared without spin–orbit coupling, which is strong on Rh, and can change which is lowest.", "r²SCAN can choose the wrong magnetic order, or give one to a crystal that really has none."], "caution": "The crystal's structure or ground state is in some doubt; see the notes after the results.", "structure": {"cell": {"a": 5.178, "c": 5.021}, "sites": [["Ca", "1a", 0, 0, 0], ["Rh", "1d", "1/3", "2/3", 0.5], ["Te", "1f", "2/3", "1/3", 0.5], ["O", "6l", 0.3694, 0.0073, 0.7133]], "relaxed_in": "r²SCAN", "starting_structure": "a calculated one, made by putting other elements into a structure from the Materials Project or the Crystallography Open Database and relaxing it with the learned potential PET-OMat"}, "values": {"filled_shells": {"Rh 4d": {"electrons_per_atom": 6.9, "centre_eV": -3.28, "lower_mark_eV": -6.6, "upper_mark_eV": -0.4}, "Te 5s": {"electrons_per_atom": 0.7, "centre_eV": -10.18, "lower_mark_eV": -10.4, "upper_mark_eV": -6.2}, "Te 5p": {"electrons_per_atom": 1.2, "centre_eV": -6.32, "lower_mark_eV": -7.1, "upper_mark_eV": -3.4}, "O 2p": {"electrons_per_atom": 5.0, "centre_eV": -3.58, "lower_mark_eV": -6.5, "upper_mark_eV": -1.4}}, "shares_within_0.3_eV_of_the_valence_band_top_percent": {"Rh 4d": 51, "O 2p": 46, "Ca 3d": 1, "Te 5p": 1, "the rest": 2}, "shares_within_0.3_eV_of_the_conduction_band_bottom_percent": {"Rh 4d": 57, "O 2p": 39, "Te 5p": 1, "Ca 3d": 1, "the rest": 2}, "shares_of_the_highest_filled_state_percent": {"O 2p": 50, "Rh 4d": 48, "Te 5p": 1, "the rest": 1}, "shares_of_the_lowest_empty_state_percent": {"Rh 4d": 60, "O 2p": 35, "Te 5p": 2, "Ca 3d": 1, "the rest": 2}, "other_spins_edge_below_the_valence_band_top_eV": 0.25, "other_spins_edge_above_the_conduction_band_bottom_eV": 2.12, "top_and_bottom_have_opposite_spins": false}, "ground_state": {"method": "r²SCAN", "program": "our DFT code", "energy_above_hull_meV_per_atom": 15, "magnetic_order": "ferromagnetic", "kind_of_order_is_decided_in_this_method": false}, "notes_on_the_results": {"notes": ["The remaining notes are on the crystal's structure and ground state.", "The magnetic order is undecided, since the lowest states are too close to rank with confidence.", "A distortion to a lower symmetry strains the crystal by up to 1.2% and shifts atoms by up to 0.05 Å, which is averaged out in the structure that is given.", "Without a U, the gap in r²SCAN of a compound with moments on an open d shell can be several times too narrow."]}, "run_times": {"this_property": ["Our DFT code, r²SCAN single point with density of states, 2 runs (9 atoms, 294 k-points, 1,584-point k-mesh for the density of states, spin-polarised): 54 to 60 s each on 16 vCPUs (AMD EPYC).", "Of these, the runs added for the analysis of the shells (methods run: r²SCAN) used 14 vCPU-minutes.", "Of these, the runs added for the analysis of the band edges (methods run: r²SCAN) used 16 vCPU-minutes.", "A calculation may also rest on runs that weren't added for it."]}}